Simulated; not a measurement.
{"formula": "Y3Ga5O12", "space_group": "Ia-3d", "property": "the band gap in LAK, TASK, mTASK or HLE17, semilocal stand-ins for a hybrid", "method": {"name": "a meta-GGA made for gaps, starting from the crystal as relaxed in r²SCAN", "program": "VASP 6.6.1", "settings": {"functional": "mTASK"}, "run_in": "mTASK", "in_general": "Each meta-GGA is self-consistent on the ground state's structure and magnetic order, without spin–orbit coupling. In our tests against measured gaps, mean errors for s–p semiconductors and wide-gap insulators were: TASK +0.1 and −0.5 eV, mTASK +0.4 and +0.5, LAK −0.2 and −2.4, HLE17 −0.3 and −1.7, and r²SCAN −0.6 and −2.5. All were low for oxides with empty d shells, and TASK averaged −0.7 in oxides and fluorides. VASP gives the levels, and our own scripts find the band edges. Any check in GPAW calls Libxc through a wrapper of our own for LAK and HLE17, and makes some of its PAW files afresh."}, "structure": {"cell": {"a": 12.282}, "sites": [["Y", "24c", 0.125, 0, 0.25], ["Ga", "16a", 0, 0, 0], ["Ga", "24d", 0.375, 0, 0.25], ["O", "96h", 0.0276, 0.0552, 0.6499]], "relaxed_in": "r²SCAN", "starting_structure": "a measured one from the Crystallography Open Database"}, "values": {"band_gap_in_mTASK_in_eV": 5.6, "excess_of_the_least_direct_gap_over_the_band_gap_in_mTASK_in_eV": 0}, "notes_on_the_results": {"notes": ["Band gap in mTASK, by VASP, on the structure that r²SCAN gave: 5.60 eV, direct, at Γ.", "Band gap in r²SCAN itself, by our DFT code in the ground state: 4.27 eV, direct, at Γ."]}, "run_times": {"this_calculation": ["VASP, mTASK ground state and band-edge search (80 atoms, 3×3×3 k-mesh): 57 min on 16 vCPUs (AMD EPYC)."]}}